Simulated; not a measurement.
{"material": "a (001) superlattice of rutile TiO₂ and GeO₂, with 2 and 1 planes of cations in turn, stress-free", "wanted": "its permittivity, soft modes and gap, as a capacitor's dielectric", "series": ["a (001) superlattice of rutile TiO₂ and another oxide, with 2 and 1 planes of cations in turn, stress-free: that oxide changes", "a (hkl) superlattice of rutile TiO₂ and GeO₂, with 2 and 1 planes of cations in turn, stress-free: the layers' plane changes", "a (001) superlattice of rutile TiO₂ and GeO₂, stress-free: the number of planes of each changes"], "method": "Plane-wave PAW DFT in VASP 6.6.1 (a patched build, r10), at 0 K and without spin, in a neutral periodic cell, Ti₈Ge₄O₂₄. It has a cutoff of 600 eV, mostly the GW potentials, a correction for Pulay stress, and 8 k-points, moved a quarter of a step off Γ. The learned potential PET-MAD searched for distortions from 34 shaken starts, and PBEsol relaxed its lowest 2 minima and went on from the lowest. Each functional relaxed the atoms and the lattice itself, and went on downhill wherever a vibration at Γ was unstable, alone or with a strain, whose stiffness was taken from the learned potential. So only distortions with this cell's period were tried. Force constants are by central differences: along all 105 directions in PBEsol, and along the soft and polar ones (18 in r²SCAN+rVV10 and 22 in the LDA) in the others, with PBEsol's between the rest. Optical permittivities and Born charges are by perturbation theory, which VASP doesn't have for meta-GGAs. So each permittivity that is labelled r²SCAN+rVV10 has that functional's structure and forces, but PBEsol's optical part and Born charges on that structure. For fields of 1 MV/cm, the atoms are relaxed at fixed strain under the field's forces on their zero-field Born charges, with the symmetry that the field leaves. Gaps are on a finer mesh through Γ. A hybrid's is for the r²SCAN+rVV10 structure, as PBEsol's gap there plus the hybrid's change from it on a coarse mesh. The dielectric-dependent hybrid is PBE0 with its share of exact exchange set to 1 over PBEsol's mean optical permittivity there. In r²SCAN+rVV10 the force on an atom of Ge has a numerical ripple as it crosses the real-space grid. That was measured by sliding the whole crystal rigidly, at one k-point, and taken off the force constants, though some of it remains in the structure and in the values in a field. ", "definitions": "Permittivities are relative and at fixed strain, for one domain with classical ions at 0 K, and have no part from moving walls, hopping defects or carriers. a, b and c are the conventional axes of the ideal rutile structure, as this cell deforms them. Where it shears them, values along a, b and c are along the three perpendicular directions that lie nearest to them. A mean is a third of the trace. A numerical range is for every force constant being 0.1 eV/Å² stiffer or softer, and a permittivity is given as over a value where a direction that carries a dipole is too flat to resolve. The permittivity between two fields is the change in electric displacement over the change in field, each applied to the relaxed cell. An axis's soft mode is the lowest transverse vibration that gives at least a tenth of the ions' permittivity along it, or else the one that gives most. Where several give about a tenth, a slight change in the forces can change which that is. A negative frequency is an imaginary one. A polar distortion is one that allows a polarisation which the ions on their ideal sites wouldn't, and may be only a dopant's off-centring. Shifts are from the nearest ideal sites, less the anions' mean shift. Their polarisation has no part from the electrons, and includes that of the atoms that move around a dopant or vacancy, which isn't ferroelectricity. Space groups hold within 0.012 Å, and coordinations are Hoppe's effective ones. A cell's framework is the bonds of the cations on Ti's sites, up to 1.3 times each one's mean length. The cell counts as its phase while it keeps most of the ideal framework's bonds, gains few others, and keeps roughly its shape, so it may be tilted, distorted, or rebuilt around a dopant.", "known_errors": ["Against measurements, where the first method is judged by marks that were set beforehand. In these checks alone, a cell with any polar distortion counts as having a 1/ε of 0, since none of the measured crystals is ferroelectric.", "1/ε of rutile, anatase, SnO₂ and GeO₂ at room temperature, in r²SCAN+rVV10, PBEsol and the LDA: 7 values are off by a mean 27%, 31% and 21%, or with signs −23%, −31% and −19% (mark 20%). That misses.", "1/ε of rutile, titanates and BaZrO₃ under 50 K, in r²SCAN+rVV10, PBEsol and the LDA: 6 values are off by a mean 32%, 49% and 31%, or with signs −27%, −49% and −2.7% (mark 20%). That misses.", "1/ε between undoped oxides or their axes, in r²SCAN+rVV10, PBEsol and the LDA: 20 changes are off by 23%, 24% and 26% of their mean size (mark 50%); the sign is right in 20, 20 and 20 of 20 (mark 80%). That passes. Scored again afterwards, with each polar cell's own permittivity: 20 changes are off by 24%, 26% and 26% of their mean size; the sign is right in 20, 19 and 20 of 20.", "SrTiO₃'s permittivity between ±1 MV/cm at room temperature, from a fit that is probably extrapolated, and which of two directions in rutile a field lowers more, in r²SCAN+rVV10, PBEsol and the LDA: 1 value is off by 39%, 54% and 17%, or with signs 39%, 54% and 17% (mark 30%); the sign is right in 1, 1 and 1 of 1 (mark 100%). That misses.", "Undoped oxides' soft modes at room temperature, in r²SCAN+rVV10, PBEsol and the LDA: 11 values are off by a mean 17%, 27% and 15%, or with signs −14%, −27% and −9% (mark 15%). That misses.", "Undoped oxides' lattice constants at room temperature, in r²SCAN+rVV10, PBEsol and the LDA: 12 values are off by a mean 0.2%, 0.3% and 1.2%, or with signs −0.2%, −0.3% and −1.2% (mark 0.5%). That passes.", "Undoped oxides' optical permittivity, which for the first method is PBEsol's on its structure, in r²SCAN+rVV10, PBEsol and the LDA: 7 values are off by a mean 15%, 16% and 15%, or with signs 15%, 16% and 15% (mark 10%). That misses.", "Undoped oxides' gaps, mostly optical ones, in HSE06, the dielectric-dependent hybrid, r²SCAN+rVV10, PBEsol and the LDA: 18 values are off by a mean 8%, 6%, 29%, 42% and 40%, or with signs −2.6%, 3.0%, −29%, −42% and −40% (mark 10%); 11 changes are off by 38%, 20%, 38%, 48% and 43% of their mean size (mark 50%); the sign is right in 10, 11, 10, 9 and 10 of 11 (mark 80%). That passes.", "No superlattice has a check against measurements.", "Undoped rutile TiO₂ is much too soft here. Its permittivity in r²SCAN+rVV10 is about 270 along a and 440 along c, against a measured 90 and 167 at room temperature, and 115 and 251 at 4 K (Samara and Peercy). So it probably turns polar too readily with strain or dopants. In PBEsol even the stress-free crystal distorts, by its vibration at (½, ½, ¼), which the real one doesn't.", "A ferroelectric cell's permittivity is that of one frozen domain. So a dopant or strain that makes it more polar can lower it here, and yet raise it at room temperature, by bringing the Curie point nearer. No such permittivity has a check against measurements.", "A finer k-mesh moved a soft mode's force constant by up to 0.1 eV/Å² in rutile, anatase and SrTiO₃, which is about 3% of a permittivity of 100, and 30% of one of 1,000. Equivalent axes can differ by as much. Four cases were repeated whole on finer meshes, which moved their gaps by under 1%.", "In the first 63 repeats in Quantum ESPRESSO, with other potentials, PBEsol's 1/ε differed by a median 3%. Soft crystals differed more: KTaO₃'s permittivity was about 330 here and 2,500 there, and BaO's 109 and 75.", "The learned potential slightly favours polar forms. Of the first 135 cells that were searched again from another seed, two ended lower, by 1 and 4 meV per formula unit. "], "doubts": ["Some of these results are doubtful; see the notes after them."], "static_permittivity_normal_to_the_layers": {"r²SCAN+rVV10": 54.2, "PBEsol": 54.2, "LDA": 54.9}, "static_permittivity_along_a_b_c": {"r²SCAN+rVV10": [65.8, 66.7, 54.2], "PBEsol": [57.9, 68.1, 54.2], "LDA": [66.2, 67.0, 54.9]}, "mean_static_permittivity": {"r²SCAN+rVV10": 62.2, "PBEsol": 60.1, "LDA": 62.7}, "optical_permittivity_along_a_b_c": {"PBEsol on the r²SCAN+rVV10 structure": [6.26, 6.28, 7.36], "PBEsol": [6.06, 6.17, 7.27], "LDA": [6.26, 6.27, 7.33]}, "normal to the layers": {"static_permittivity's_numerical_range": {"r²SCAN+rVV10": [53.6, 54.8], "PBEsol": [53.6, 54.9], "LDA": [54.3, 55.5]}, "permittivity_between_fields_of_±1_MV_per_cm": {"r²SCAN+rVV10": 54.3, "PBEsol": 54.0, "LDA": 54.7}, "polarisation_gained_in_each_field_uC_per_cm2": {"r²SCAN+rVV10": [4.72, 4.72], "PBEsol": [4.69, 4.69], "LDA": [4.76, 4.76]}, "energy_stored_in_each_field_J_per_cm3": {"r²SCAN+rVV10": [2.36, 2.36], "PBEsol": [2.33, 2.33], "LDA": [2.36, 2.36]}}, "soft_mode_along_a_b_c_per_cm": {"r²SCAN+rVV10": [131, 132, 267], "PBEsol": [124, 124, 244], "LDA": [125, 127, 270]}, "its_share_of_the_ions'_permittivity": {"r²SCAN+rVV10": [0.23, 0.23, 0.85], "PBEsol": [0.18, 0.23, 0.6], "LDA": [0.22, 0.22, 0.86]}, "the_cell's_lowest_and_highest_optical_vibration_per_cm": {"PBEsol": [59, 793]}, "gap_eV": {"r²SCAN+rVV10": 1.75, "PBEsol": 1.36, "LDA": 1.24, "HSE06": 3.0, "dielectric-dependent hybrid": 2.77}, "dielectric-dependent_hybrid's_share_of_exact_exchange": 0.151, "space_group": {"r²SCAN+rVV10": "P2_1/c", "PBEsol": "P2_1/c", "LDA": "P2_1/c"}, "a_b_c_A": {"r²SCAN+rVV10": [4.524, 4.524, 2.935], "PBEsol": [4.539, 4.538, 2.933], "LDA": [4.495, 4.496, 2.912]}, "angles_deg": {"r²SCAN+rVV10": [90.0, 90.0, 90.0], "PBEsol": [89.8, 90.0, 90.0], "LDA": [90.0, 90.0, 90.0]}, "volume_per_formula_unit_A3": {"r²SCAN+rVV10": 30.03, "PBEsol": 30.21, "LDA": 29.43}, "mean_polar_shift_of_Ti_along_a_b_c_A": {"r²SCAN+rVV10": [0.0, 0.0, 0.0], "PBEsol": [0.0, 0.0, 0.0], "LDA": [0.0, 0.0, 0.0]}, "what_explains_them_in_r²SCAN+rVV10": {"by_element": {"Ti": {"mean_bond_A": 1.954, "shortest_bond_A": 1.929, "coordination": 6.0, "largest_shift_A": 0.03, "mean_PBEsol_born_charge_along_a_b_c_e": [5.92, 5.94, 7.08]}, "Ge": {"mean_bond_A": 1.894, "shortest_bond_A": 1.882, "coordination": 6.0, "largest_shift_A": 0.0, "mean_PBEsol_born_charge_along_a_b_c_e": [4.76, 4.77, 5.13]}, "O": {"largest_shift_A": 0.05, "mean_PBEsol_born_charge_along_a_b_c_e": [-2.77, -2.77, -3.22]}}, "framework's_bonds": {"ideal": 72, "lost": 0, "new": 0}, "valence_edge": {"over_the_mean_potential_at_the_oxygen_cores_eV": 122.93, "elements'_shares": {"O": 0.99}}, "conduction_edge": {"over_the_mean_potential_at_the_oxygen_cores_eV": 124.68, "elements'_shares": {"Ti": 0.8, "Ge": 0.12, "O": 0.08}}}, "changes": {"from": "rutile TiO₂, stress-free", "1000 over the mean static permittivity": {"r²SCAN+rVV10": 13.0, "PBEsol": 14.5, "LDA": 11.8, "methods_agree_on_the_sign": "yes"}, "the gap, in eV": {"r²SCAN+rVV10": -0.46, "PBEsol": -0.51, "LDA": -0.6, "HSE06": -0.4, "dielectric-dependent hybrid": -0.23, "methods_agree_on_the_sign": "yes"}}, "r²SCAN+rVV10_structure": {"cell_A": [[4.524, 0.0, 0.0], [0.0, 4.524, 0.002], [0.0, 0.007, 17.608]], "fractional_positions": {"Ti": "0.0061 0.9989 0.9994; 0.5061 0.5011 0.0839; 0.4939 0.4989 0.2494; 0.9939 0.0011 0.3339; 0.0061 0.9989 0.4994; 0.5061 0.5011 0.5839; 0.4939 0.4989 0.7494; 0.9939 0.0011 0.8339", "Ge": "0.0000 0.0000 0.1667; 0.5000 0.5000 0.4167; 0.0000 0.0000 0.6667; 0.5000 0.5000 0.9167", "O": "0.3074 0.3074 0.9975; 0.6928 0.6928 0.9975; 0.1928 0.8072 0.0858; 0.8074 0.1926 0.0858; 0.2997 0.2996 0.1665; 0.7003 0.7004 0.1668; 0.1926 0.8074 0.2475; 0.8072 0.1928 0.2475; 0.3072 0.3072 0.3358; 0.6926 0.6926 0.3358; 0.2003 0.7996 0.4165; 0.7997 0.2004 0.4168; 0.3074 0.3074 0.4975; 0.6928 0.6928 0.4975; 0.1928 0.8072 0.5858; 0.8074 0.1926 0.5858; 0.2997 0.2996 0.6665; 0.7003 0.7004 0.6668; 0.1926 0.8074 0.7475; 0.8072 0.1928 0.7475; 0.3072 0.3072 0.8358; 0.6926 0.6926 0.8358; 0.2003 0.7996 0.9165; 0.7997 0.2004 0.9168"}}, "notes_on_the_results": {"doubts": ["In the LDA a vibration is so flat that the space group, and the directions of any tilts or polarisation, aren't settled."]}, "run_times": ["a search with the learned potential PET-MAD, 3 runs (24 to 36 atoms): 45 to 135 s each on 16 vCPUs (AMD EPYC).", "PBEsol relaxation in VASP, 3 runs (36 atoms): 177 to 237 s each on 32 vCPUs (AMD EPYC).", "PBEsol forces on displaced atoms in VASP, 2 runs (36 atoms): 1,108 to 1,123 s each on 32 vCPUs (AMD EPYC).", "r²SCAN+rVV10 relaxation in VASP, 4 runs (36 atoms): 1,054 to 1,359 s each on 32 vCPUs (AMD EPYC).", "PBEsol permittivity and Born charges by perturbation theory in VASP, 2 runs (36 atoms): 1,087 to 1,409 s each on 32 vCPUs (AMD EPYC).", "r²SCAN+rVV10 forces on displaced atoms in VASP, 3 runs (36 atoms): 741 to 895 s each on 32 vCPUs (AMD EPYC).", "r²SCAN+rVV10 forces on a crystal that slides across the grid in VASP, 4 runs (24 to 36 atoms): 154 to 1,199 s each on 16 vCPUs (AMD EPYC, Intel Xeon).", "r²SCAN+rVV10 relaxation under constant forces in VASP (36 atoms): 1,488 s on 32 vCPUs (AMD EPYC).", "r²SCAN+rVV10 levels on a fine mesh in VASP (36 atoms): 466 s on 32 vCPUs (Intel Xeon).", "PBEsol relaxation under constant forces in VASP (36 atoms): 290 s on 32 vCPUs (AMD EPYC).", "PBEsol levels on a fine mesh in VASP, 2 runs (36 atoms): 383 to 447 s each on 32 vCPUs (AMD EPYC).", "LDA relaxation in VASP, 2 runs (36 atoms): 201 to 1,236 s each on 32 vCPUs (AMD EPYC).", "LDA forces on displaced atoms in VASP, 2 runs (36 atoms): 651 to 680 s each on 32 vCPUs (AMD EPYC).", "LDA permittivity and Born charges by perturbation theory in VASP (36 atoms): 1,025 s on 32 vCPUs (AMD EPYC).", "LDA relaxation under constant forces in VASP (36 atoms): 217 s on 32 vCPUs (AMD EPYC).", "LDA levels on a fine mesh in VASP (36 atoms): 398 s on 32 vCPUs (AMD EPYC).", "HSE06 single point in VASP, 3 runs (24 to 36 atoms): 557 to 1,553 s each on 32 vCPUs (AMD EPYC, Intel Xeon).", "dielectric-dependent hybrid single point in VASP (36 atoms): 2,081 s on 32 vCPUs (Intel Xeon).", "PBEsol relaxation in VASP, 6 runs (24 atoms): 185 to 577 s each on 16 vCPUs (AMD EPYC, Intel Xeon).", "PBEsol forces on displaced atoms in VASP, 9 runs (24 atoms): 512 to 931 s each on 16 vCPUs (AMD EPYC, Intel Xeon).", "r²SCAN+rVV10 relaxation in VASP, 4 runs (24 atoms): 936 to 1,492 s each on 16 vCPUs (AMD EPYC, Intel Xeon).", "PBEsol permittivity and Born charges by perturbation theory in VASP, 2 runs (24 atoms): 937 to 1,226 s each on 16 vCPUs (AMD EPYC).", "r²SCAN+rVV10 forces on displaced atoms in VASP, 4 runs (24 atoms): 676 to 924 s each on 16 vCPUs (AMD EPYC, Intel Xeon).", "LDA relaxation in VASP, 2 runs (24 atoms): 311 to 877 s each on 16 vCPUs (AMD EPYC).", "LDA forces on displaced atoms in VASP, 2 runs (24 atoms): 286 to 407 s each on 16 vCPUs (AMD EPYC, Intel Xeon).", "PBEsol levels on a fine mesh in VASP, 2 runs (24 atoms): 126 to 295 s each on 16 vCPUs (AMD EPYC, Intel Xeon)."]}